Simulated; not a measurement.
{"formula": "Ni3Ir", "space_group": "C2/m", "property": "magnetic ground state among collinear orders", "method": {"name": "r²SCAN", "program": "dft", "known_error": "On metals of V to Ni other than oxides and halides in our tests, it told rightly whether a magnet has a net moment or is an antiferromagnet in 82 of 96, made strong magnets' net moments 14% too large on average, and gave moments to 13 of 22 that have no magnetic order. Its competing phases and elements may have used one too. Put on one zero, their energies agreed within 0.13 meV per atom in nine of ten, but about one magnetic run in fifty ended in another state."}, "notes": ["The moments are spins alone, and a site's is that within a sphere whose radius is about 0.4 of its atom's shortest bond.", "A label such as Ni1 counts that element's sites, in the structure's order.", "The values with spin–orbit coupling rest on a further run, with no atom moved and the spins started along c. All the others leave it out.", "Moments that are too large can reverse the polarisation's sign, as they do in iron.", "In our tests r²SCAN made most magnetic metals' net moments too large, a few by over half. A weak moment can be several times too large, and even a large one may not be real."], "caution": "Some of these results are doubtful; see the notes after them.", "structure": {"cell": {"a": 8.431, "b": 2.576, "c": 4.366, "beta": 100.57}, "sites": [["Ni", "2a", 0, 0, 0], ["Ni", "4i", 0.251, 0, 0.7544], ["Ir", "2d", 0, 0.5, 0.5]], "relaxed_in": "r²SCAN", "starting_structure": "a calculated one from the Alexandria database"}, "values": {"magnetic_order": "ferromagnetic", "kind_of_order_is_decided_in_this_method": true, "net_moment_μB_per_formula_unit": 2.75, "magnetisation_T": 0.69, "site_moments_μB": {"Ni1": 0.62, "Ni2": 0.87, "Ir": 0.57}, "spin_polarisation_at_fermi_level_percent": -48, "with_spin_orbit": {"sizes_of_spin_moments_μB": {"Ni": {"from": 0.6, "to": 0.85}, "Ir": 0.51}, "net_spin_moment_μB_per_formula_unit": 2.62}, "without_it_on_the_same_k_points": {"sizes_of_spin_moments_μB": {"Ni": {"from": 0.62, "to": 0.87}, "Ir": 0.57}, "net_spin_moment_μB_per_formula_unit": 2.75}, "list_of_orders": [{"order": "parallel spins", "energy_meV_per_magnetic_atom": 0}, {"order": "spins opposed in none of the Ni2–Ni2 pairs at 2.51 Å and 1/3 at 4.36 Å (0.7 μB on only 2/3 of the Ni and no moment on Ir)", "energy_meV_per_magnetic_atom": 40}, {"order": "spins opposed in half of the Ni2–Ni2 pairs at 2.51 Å and all at 4.36 Å (0.4 μB on only 2/3 of the Ni and 0.1 μB on Ir)", "energy_meV_per_magnetic_atom": 53}, {"order": "spins opposed in all of the Ni2–Ni2 pairs at 2.51 Å and none at 4.36 Å (0.3 μB on Ni and 0.1 μB on Ir)", "energy_meV_per_magnetic_atom": 54}]}, "ground_state": {"method": "r²SCAN", "program": "dft", "energy_above_hull_meV_per_atom": 20}, "notes_on_the_results": {"notes": ["By their coarse meshes of k-points, the list's energies can be several meV off.", "The polarisation is averaged over about 0.1 eV, and is negative since it favours the minority spin.", "Another structure of this formula, one from Alexandria in space group Pnma, lies 6 meV per atom below the crystal.", "This is the lowest state found from 15 collinear starts. The list's distances and energies, per Ni or Ir atom, are from rougher runs with fewer k-points, on the structure relaxed from parallel spins. With the two compared states relaxed and with the full k-points, the best other state lies 37 meV per Ni or Ir atom higher. The list leaves out the state without moments, which lies at +56."]}}